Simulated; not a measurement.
{"formula": "Ca2AgAu3Ga4", "space_group": "P-4m2", "property": "plasma frequency and Fermi velocity", "method": {"name": "r²SCAN", "program": "The DFT code and BoltzTraP2 26.3.1", "known_error": "In our tests on 28 metals, its plasma frequencies missed the measured ones by 13% in the median and were mostly too high, most of all in the magnets Fe and FeSn, at 1.7 and 2.6 times the measured."}, "notes": ["BoltzTraP2 interpolated the bands from 654 irreducible k-points. The sums over the Fermi surface are at 300 K, without spin–orbit coupling. The plasma frequency is Drude's, unscreened. All electrons are taken to have one mean free path λ, which isn't calculated. Correlations that make electrons heavier are left out."], "structure": {"cell": {"a": 4.332, "c": 10.785}, "sites": [["Ca", "2g", 0, 0.5, 0.2524], ["Ag", "1a", 0, 0, 0], ["Au", "1b", 0.5, 0.5, 0], ["Au", "2g", 0, 0.5, 0.6343], ["Ga", "1c", 0.5, 0.5, 0.5], ["Ga", "1d", 0, 0, 0.5], ["Ga", "2g", 0, 0.5, 0.8669]], "relaxed_in": "r²SCAN", "starting_structure": "a calculated one from the Alexandria database"}, "values": {"plasma_frequency_eV": 5.38, "rms_fermi_velocity_1e5_m_per_s": 7.54, "resistivity_times_mean_free_path_1e-16_ohm_m2": 13.3, "lowest_plasma_frequency_eV": 3.45, "highest_plasma_frequency_eV": 6.12, "resistivity_times_mean_free_path_along_best_axis_1e-16_ohm_m2": 10.2, "resistivity_times_mean_free_path_along_worst_axis_1e-16_ohm_m2": 34.1}, "ground_state": {"method": "r²SCAN", "program": "dft", "energy_above_hull_meV_per_atom": 15, "magnetic_order": "none"}, "notes_on_the_results": {"notes": ["The plasma frequency is 6.12 eV in the ab plane and 3.45 along c, with a root mean square of 5.38. On their own k-mesh, these sums have 0.39 states per eV and atom at the Fermi level.", "The resistivity times λ is 10.2 × 10⁻¹⁶ Ω m² in the ab plane and 34.1 along c, with a harmonic mean of 13.3."]}, "run_times": {"this_property": ["r²SCAN single point with band energies (10 atoms, 256 k-points, bands at 50 k-points): 29 s on 4 vCPUs (AMD EPYC).", "r²SCAN single point with band energies, 6 runs (10 atoms, 256 k-points): from 17 s (bands at 105 k-points) to 41 s (bands at 320 k-points) on 16 vCPUs (AMD EPYC), summing to 3.0 min.", "BoltzTraP2, band interpolation and Boltzmann transport, 4 runs (10 atoms): from 6 s (7 bands, 50 irreducible k-points) to 11 s (8 bands, 654 irreducible k-points) on 4 vCPUs (Intel Xeon), summing to 34 s.", "Together these used 52 vCPU-minutes."]}}